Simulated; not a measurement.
{"formula": "Bi4Si3O12", "space_group": "I-43d", "property": "relaxed structure and ground state", "method": {"name": "revPBE+D3", "program": "dft", "in_general": "The crystal is relaxed with density functional theory in a plane-wave PAW code, using revPBE+D3, with spin. That is revPBE, a GGA functional, with the D3(BJ) correction for dispersion forces. DFT starts from a learned potential's guess (PET-MAD or PET-OMat) where that lies near the starting structure, and from the starting structure too where the guess goes far. A few collinear magnetic orders are tried wherever a moment survives, and the relaxation keeps the starting symmetry unless such an order lowers it. All this is at 0 K, for perfectly ordered crystals, without zero-point energy, spin–orbit coupling or a Hubbard U.", "caveats": ["Spin–orbit coupling, which is left out, may narrow this gap. In our tests on 266 insulators with bismuth, pooled over methods from PBE and r²SCAN to hybrids and G₀W₀, it took 0.45 eV off the gap in the median, and up to 1.7."]}, "values": {"volume_Å3_per_atom": 14.39, "density_g_per_cm3": 6.75, "formation_energy_eV_per_atom": -1.985, "band_gap_eV": 4.06, "least_direct_gap_eV": 4.12, "magnetic_order": "none"}, "structure": {"cell": {"a": 10.303}, "sites": [["Bi", "16c", 0.0806, 0.0806, 0.0806], ["Si", "12a", 0.375, 0, 0.25], ["O", "48e", 0.0385, 0.1197, 0.6898]], "relaxed_in": "revPBE+D3", "starting_structure": "a measured one from the Crystallography Open Database", "before_relaxation": {"space_group": "I-43d", "cell": {"a": 10.287}, "sites": [["Bi", "16c", 0.0849, 0.0849, 0.0849], ["Si", "12a", 0.375, 0, 0.25], ["O", "48e", 0.0389, 0.119, 0.691]]}}, "measured": ["Measured at an unlisted temperature: a = 10.287 Å (Zeitschrift für Kristallographie 212, 48, 1997; COD 9011510). The relaxed volume is 0.5% larger. In the measured cell, the relaxed fractional coordinates put every atom within 0.08 Å of its measured place."], "notes_on_the_results": {"notes": ["Relaxed Bi₄Si₃O₁₂: space group I-43d, 38 atoms in the primitive cell, 14.39 Å³ per atom, 6.75 g/cm³", "Neighbours: Bi has 6 O (3 at 2.21 and 3 at 2.57 Å). Si has 4 O at 1.64 Å [SiO₄ tetrahedron, angles 107 to 114°]. O has 1 Si at 1.64 Å and 2 Bi at 2.21 and 2.57 Å. The shortest Bi–Si distance is 3.54 Å and Bi–Bi 3.87 Å.", "Formation energy: −1.985 eV per atom, from rhombohedral Bi (space group R-3m), Si (space group Fd-3m) and O₂ molecules.", "Magnetism: no moments survive from a start with parallel spins.", "Band gap (revPBE+D3): 4.06 eV, indirect, from H to a point near k = (0.53, 0, 0). At their nearest, the two edges' k-points lie 0.28 Å⁻¹ apart. The least direct gap is 4.12 eV, at a point near k = (0.8, 0, 0). Spin–orbit coupling, which is left out, may narrow this gap. In our tests on 266 insulators with bismuth, pooled over methods from PBE and r²SCAN to hybrids and G₀W₀, it took 0.45 eV off the gap in the median, and up to 1.7. Here k is in the reciprocal axes of the conventional cell."]}, "run_times": {"this_calculation": ["The learned potential PET-MAD, first guess at the structure, which DFT may not use (38 atoms): 10 s on 4 vCPUs (AMD EPYC).", "revPBE+D3 single point, 2 runs (38 atoms): 23 s (5×5×5 k-mesh) and 42 s (3×3×3 k-mesh, spin-polarised) on 4 vCPUs (AMD EPYC).", "revPBE+D3 relaxation (38 atoms, 3×3×3 k-mesh, 7 steps): 88 s on 4 vCPUs (AMD EPYC).", "revPBE+D3 single point with band energies, 3 runs (38 atoms, 3×3×3 k-mesh): from 13 s (bands at 17 k-points) to 24 s (bands at 22 k-points) on 16 vCPUs (AMD EPYC), summing to 56 s.", "revPBE+D3 single point with band energies (38 atoms, 3×3×3 k-mesh, bands at 12 k-points): 48 s on 4 vCPUs (AMD EPYC).", "s-dftd3, D3 dispersion energies at several volumes (38 atoms): 1 s on 4 vCPUs (Intel Xeon).", "Together these used 29 vCPU-minutes."]}}